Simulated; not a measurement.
{"formula": "CuAl2", "space_group": "Fm-3m", "property": "orbital make-up of the electronic states", "method": {"name": "r²SCAN, with Löwdin's projections of the states", "program": "our DFT code", "known_error": "In our tests on 61 crystals, our DFT code and VASP agreed within 0.05 eV on a centre and 1 point on a share nine times in ten, but another choice of orbitals often changes a share by 10 to 60% of itself, and typically moves a centre by 0.1 eV, or by 0.3 for an early metal's d and 0.7 for a metal's p."}, "notes": ["Our DFT code projects the states on free atoms' orbitals, made orthogonal by Löwdin's method, and our own script averages over energy, so counts and shares are approximate.", "A shell's centre is the mean energy of the middle 80% of its filled states, over all its element's atoms, and its marks are the means around their 10% and 90% points. Its count includes its share of the bonds, so a formally empty shell has one too.", "Energies are from the Fermi level, and states are counted down to −12 eV, or −17 for Al 3p. A shell may have gaps between its marks, so its centre is a mean and needn't be a level. Weight in a distant band can pull a mark far out, and the centre too.", "Densities of states are of both spins, and are converged to about 5%, except beside narrow peaks and in dips. Those at the Fermi level are averaged over about 0.1 eV, so beside a steep edge they take in its tail.", "The rest of the states lies in shells that aren't named, such as most elements' outer s, or in no orbital, as between the atoms. Most metals' empty p shells aren't projected on, so their neighbours' counts and shares take in part of that weight."], "caution": "The crystal's structure or ground state is in some doubt; see the notes after the results.", "values": {"filled_shells": {"Cu 3d": {"electrons_per_atom": 9.7, "centre_eV": -4.28, "lower_mark_eV": -5.1, "upper_mark_eV": -3.5}, "Al 3p": {"electrons_per_atom": 2.3, "centre_eV": -3.55, "lower_mark_eV": -7.7, "upper_mark_eV": -0.7}}, "states_at_the_fermi_level_per_eV_per_atom": 0.27, "mean_states_per_eV_per_atom_in_ranges_from_the_fermi_level": {"−1.5 to 0 eV": 0.34, "−0.3 to 0 eV": 0.29, "0 to 0.3 eV": 0.26, "0 to 1.5 eV": 0.22}, "shares_at_the_fermi_level_percent": {"Al 3p": 74, "Cu 3d": 6, "the rest": 20}, "states_at_the_fermi_level_per_eV_per_atom_of_its_element": {"Cu 3d": 0.049, "Al 3p": 0.3}}, "structure": {"cell": {"a": 5.735}, "sites": [["Cu", "4a", 0, 0, 0], ["Al", "8c", 0.25, 0.25, 0.25]], "relaxed_in": "r²SCAN", "starting_structure": "a calculated one from the Materials Project"}, "ground_state": {"method": "r²SCAN", "program": "our DFT code", "energy_above_hull_meV_per_atom": 0, "magnetic_order": "none"}, "notes_on_the_results": {"notes": ["Within 1.5 eV of the Fermi level the density of states, per eV and atom and averaged over about 0.1 eV, is highest (0.41) at the lower end of that range. Within 1.5 eV of the Fermi level it is lowest (0.18) at +0.95 eV.", "The remaining notes are on the crystal's structure and ground state.", "Learned potentials relaxed some other structures of this formula and put them higher, and DFT didn't calculate them, so one may still be lower."]}, "run_times": {"this_property": ["Our DFT code, r²SCAN single point with density of states (3 atoms, 11×11×11 k-mesh, 20×20×20 k-mesh for the density of states): 6 s on 4 vCPUs (AMD EPYC)."]}}